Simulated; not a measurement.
{"formula": "Sc4Ru2ZnGa", "space_group": "R-3m", "property": "Mössbauer parameters", "of": {"nucleus": "99Ru"}, "method": {"name": "r²SCAN", "program": "dft", "known_error": "In our tests its isomer shifts missed 11 measured ones by 0.06 mm/s on average, of a range of 1.9."}, "notes": ["The parameters are for atoms at rest. Velocities are for the γ ray of 89.4 keV. The coupling is eQVzz, for the excited level's tabulated quadrupole moment Q of +231 mb (Stone, IAEA, INDC(NDS)-0833, 2021).", "The isomer shift is against Ru metal, from the density at the nucleus by a straight line that is fitted to the measured shifts of 11 sites. Four of those are complex ions, which we calculated in salts of our own choice. We haven't compared this nucleus's calculated couplings with measured ones."], "values": {"sites": {"Ru": {"isomer_shift_mm_per_s": 0.08, "quadrupole_coupling_mm_per_s": 0.0, "Vzz_1e21_V_per_m2": -0.057, "asymmetry": 0, "Vzz_axis": "along c (towards a neighbouring Sc)"}}}, "structure": {"cell": {"a": 4.607, "c": 22.577}, "sites": [["Sc", "6c", 0, 0, 0.1239], ["Sc", "6c", 0, 0, 0.374], ["Ru", "6c", 0, 0, 0.2495], ["Zn", "3a", 0, 0, 0], ["Ga", "3b", 0, 0, 0.5]], "relaxed_in": "r²SCAN", "starting_structure": "a calculated one from the Alexandria database"}, "ground_state": {"method": "r²SCAN", "program": "dft", "energy_above_hull_meV_per_atom": 53, "magnetic_order": "none"}, "notes_on_the_results": {"notes": ["By Löwdin's projections, Ru's d orbitals hold 7.58 electrons, and dxy + dx²−y² − (dxz + dyz)/2 − dz² is 0.00, with z along the axis of Vzz. These counts move charge from anions to cations, so they compare only between sites with like neighbours, and to about 0.03 electron. A positive imbalance makes Vzz more positive, but uneven p orbitals, which aren't counted, often outweigh it."]}, "run_times": {"this_property": ["r²SCAN single point with electric field gradients (8 atoms, 2,916 k-points): 13 s on 16 vCPUs (AMD EPYC).", "r²SCAN single point with electric field gradients (8 atoms, 1,372 k-points): 21 s on 4 vCPUs (AMD EPYC).", "r²SCAN single point (8 atoms, 864 k-points): 28 s on 4 vCPUs (AMD EPYC).", "Together these used 6.7 vCPU-minutes."]}}